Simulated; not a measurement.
{"formula": "SrClF", "space_group": "P4/nmm", "property": "relaxed structure and ground state", "method": {"name": "r²SCAN+D4", "program": "dft", "in_general": "The crystal is relaxed with density functional theory in a plane-wave PAW code, using r²SCAN+D4, with spin. That is r²SCAN, a meta-GGA functional, with the D4 correction for dispersion forces. DFT starts from a learned potential's guess (PET-MAD or PET-OMat) where that lies near the starting structure, and from the starting structure too where the guess goes far. A few collinear magnetic orders are tried wherever a moment survives, and the relaxation keeps the starting symmetry unless such an order lowers it. All this is at 0 K, for perfectly ordered crystals, without zero-point energy, spin–orbit coupling or a Hubbard U. D4 adds an attraction between pairs of atoms, whose strength goes by their elements, their numbers of neighbours and their estimated charges, and a term for triples. For many elements the pairs' strength can change abruptly with the number of neighbours, which put steps of up to 40 meV per atom in the energies of their measured crystals as we scaled the cells. Such steps turned up with Be, Na, Mg, K, Ca, Cr, Mn, Fe, Co, Ni, Rb, Sr, Tc, Ru, Pd, In, Sn, Cs, Ba, Eu, Re, Os, Tl and Pb, though seldom with some of them. Smaller ones, of up to about 7 meV per atom, also turned up with some of the other elements, most often Mo and W."}, "notes": ["The dispersion term of r²SCAN+D4 can change abruptly with an atom's number of neighbours. As we scaled measured crystals' cells, this put steps of up to 14 meV per atom in the energies of some with Sr. We didn't check this crystal or its elements' references for such a step. One could make its cell and energy wrong."], "values": {"volume_Å3_per_atom": 19.62, "density_g_per_cm3": 4.01, "formation_energy_eV_per_atom": -3.653, "band_gap_eV": 6.5, "least_direct_gap_eV": 6.5, "magnetic_order": "none"}, "structure": {"origin_choice": 2, "cell": {"a": 4.113, "c": 6.96}, "sites": [["Sr", "2c", 0.25, 0.25, 0.2006], ["Cl", "2c", 0.25, 0.25, 0.6452], ["F", "2a", 0.75, 0.25, 0]], "relaxed_in": "r²SCAN+D4", "starting_structure": "a measured one from the Crystallography Open Database", "before_relaxation": {"space_group": "P4/nmm", "origin_choice": 2, "cell": {"a": 4.126, "c": 6.958}, "sites": [["Sr", "2c", 0.25, 0.25, 0.2015], ["Cl", "2c", 0.25, 0.25, 0.6429], ["F", "2a", 0.75, 0.25, 0]]}}, "measured": ["Measured at an unlisted temperature: a = 4.126 Å and c = 6.958 Å (Sauvage, Acta Crystallographica B, 1974; COD 9013892). The relaxed volume is 0.6% smaller. In the measured cell, the relaxed fractional coordinates put every atom within 0.02 Å of its measured place."], "notes_on_the_results": {"notes": ["Relaxed SrClF: space group P4/nmm, 6 atoms in the primitive cell, 19.62 Å³ per atom, 4.01 g/cm³", "Neighbours: Sr has 4 F at 2.49 Å and 5 Cl (1 at 3.09 and 4 at 3.10 Å) [1 more Cl at 3.87 Å]. Cl has 5 Sr (1 at 3.09 and 4 at 3.10 Å). F has 4 Sr at 2.49 Å.", "Formation energy: −3.653 eV per atom, from fcc Sr (space group Fm-3m, ferromagnetic in r²SCAN+D4, unlike the real metal; the moments lower it by about 8 meV per atom), Cl₂ molecules and F₂ molecules.", "Magnetism: no moments survive from a start with parallel spins.", "Band gap (r²SCAN+D4): 6.50 eV, direct, at Γ."]}, "run_times": {"this_calculation": ["r²SCAN+D4 single point, 2 runs (6 atoms): 5 s (72 k-points, spin-polarised) and 5 s (384 k-points) on 4 vCPUs (Intel Xeon).", "r²SCAN+D4 relaxation (6 atoms, 72 k-points, 6 steps): 6 s on 4 vCPUs (Intel Xeon).", "r²SCAN+D4 single point with band energies, 2 runs (6 atoms, 72 k-points): 3 s (bands at 3 k-points) and 5 s (bands at 66 k-points) on 4 vCPUs (Intel Xeon).", "Together these used 96 vCPU-seconds."]}}